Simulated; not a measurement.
{"formula": "NiZn2In", "space_group": "Cmcm", "property": "plasma frequency and Fermi velocity", "method": {"name": "r²SCAN", "program": "The DFT code and BoltzTraP2 26.3.1", "known_error": "In our tests on 28 metals, its plasma frequencies missed the measured ones by 13% in the median and were mostly too high, most of all in the magnets Fe and FeSn, at 1.7 and 2.6 times the measured."}, "notes": ["BoltzTraP2 interpolated the bands from 714 irreducible k-points. The sums over the Fermi surface are at 300 K, without spin–orbit coupling. The plasma frequency is Drude's, unscreened. All electrons are taken to have one mean free path λ, which isn't calculated. Correlations that make electrons heavier are left out."], "structure": {"cell": {"a": 3.82, "b": 8.727, "c": 7.53}, "sites": [["Ni", "4c", 0, 0.2516, 0.25], ["Zn", "8f", 0, 0.3424, 0.5625], ["In", "4c", 0, 0.9559, 0.25]], "relaxed_in": "r²SCAN", "starting_structure": "a calculated one from the Alexandria database"}, "values": {"plasma_frequency_eV": 5.86, "rms_fermi_velocity_1e5_m_per_s": 8.42, "resistivity_times_mean_free_path_1e-16_ohm_m2": 12.5, "lowest_plasma_frequency_eV": 4.63, "highest_plasma_frequency_eV": 6.86, "resistivity_times_mean_free_path_along_best_axis_1e-16_ohm_m2": 9.76, "resistivity_times_mean_free_path_along_worst_axis_1e-16_ohm_m2": 18.6}, "ground_state": {"method": "r²SCAN", "program": "dft", "energy_above_hull_meV_per_atom": 92, "magnetic_order": "none"}, "notes_on_the_results": {"notes": ["The plasma frequency is 6.86 eV along a, 5.89 along c and 4.63 along b, with a root mean square of 5.86. On their own k-mesh, these sums have 0.29 states per eV and atom at the Fermi level.", "The resistivity times λ is 9.76 × 10⁻¹⁶ Ω m² along a, 11.9 along c and 18.6 along b, with a harmonic mean of 12.5."]}, "run_times": {"this_property": ["r²SCAN single point with band energies (8 atoms, 400 k-points, bands at 118 k-points): 24 s on 4 vCPUs (AMD EPYC).", "r²SCAN single point with band energies, 4 runs (8 atoms, 400 k-points): from 9 s (bands at 276 k-points) to 20 s (bands at 714 k-points) on 16 vCPUs (AMD EPYC), summing to 55 s.", "BoltzTraP2, band interpolation and Boltzmann transport, 3 runs (8 atoms): from 16 s (5 bands, 118 irreducible k-points) to 26 s (7 bands, 714 irreducible k-points) on 4 vCPUs (AMD EPYC), summing to 59 s.", "Together these used 20 vCPU-minutes."]}}